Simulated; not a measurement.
{"series": "SiH3Cl* → SiH3* + Cl* on CoSi(100)", "what_changes": "the layer that covers the face", "about": "These values are gathered from the members' own records, and the series may have further members that aren't given here. A pair of members is compared in the methods that have both. The methods disagree on it if two put it in opposite orders, each by more than any stated margin, and it's otherwise too close to tell if one is within that margin. Signs are counted likewise. A percentage is null where the mean size is within the margin. Agreement between methods doesn't show that they're right.", "quantities": [{"quantity": "the top above the free molecule, in eV", "methods_and_checks": ["Plane-wave PAW DFT. rev-vdW-DF2 made the structures and vibrations, from starts that learned potentials proposed, and r²SCAN+rVV10, optB88-vdW and RPBE are single points on those structures. optB88-vdW is close kin to rev-vdW-DF2, so their agreement shows little. RPBE has no dispersion, so it binds large fragments too weakly, to the slab and to each other. A star marks what is adsorbed. Energies are electronic, with no zero-point energy unless they say so. PET-MAD ran with D3 dispersion. A covered cell keeps its whole layer, and no barrier to getting through that is counted. Against 15 barriers of small molecules on Ru, Rh, Ir and NiAl, derived from measurements (three are those of functionals that match molecular beams, one of them RPBE), the mean absolute error was 0.41 eV (46% of the mean size) in rev-vdW-DF2, 0.50 (55%) in r²SCAN+rVV10, 0.35 (39%) in optB88-vdW and 0.16 (18%) in RPBE. On average rev-vdW-DF2 put the 7 from the gas 0.56 eV (77%) too low, the 5 splittings on the surface 0.29 eV (31%) too low and the 3 recombinations 0.28 eV (22%) too high. In rev-vdW-DF2, 29 differences between them of over 0.2 eV (0.87 on average) were 58% off, and 86% had the right sign. So rev-vdW-DF2 missed our pass mark (0.2 eV and 25%, with differences under 50% off and 85% right in sign). RPBE met it. Trends between faces are barely tested. No measured case had a halogen, a precursor or a large ligand, or was on Mo or a silicide. That check is of clean faces. Among spectators only two values were checked, water's binding among O on Ru and CO's barrier to burning among O on Rh (with 0.44 of a layer, against the measured 0.5), and the mean absolute error was 0.18 eV (20% of the mean size) in rev-vdW-DF2, 0.33 (37%) in r²SCAN+rVV10, 0.18 (21%) in optB88-vdW and 0.27 (30%) in RPBE. These are too few for a pass."], "members": [{"member": "none", "rev-vdW-DF2": -1.17, "r²SCAN+rVV10": -1.34, "optB88-vdW": -1.11, "RPBE": -0.36}, {"member": "iPr-dad*, 1 in the cell, or 0.6 a nm² (iPr-dad is 1,4-diisopropyl-1,4-diazabutadiene, C8H16N2)", "note": "Its own record lists doubts.", "rev-vdW-DF2": -1.36, "r²SCAN+rVV10": -1.62, "optB88-vdW": -1.24, "RPBE": -0.27}, {"member": "iPr-amd*, 2 in the cell, or 1.3 a nm² (iPr-amd is N,N'-diisopropylacetamidinate, C8H17N2)", "note": "Its own record lists doubts.", "rev-vdW-DF2": -1.08, "r²SCAN+rVV10": -1.33, "optB88-vdW": -1.0, "RPBE": 0.28}, {"member": "(Cp)*, 3 in the cell, or 1.9 a nm² (Cp is cyclopentadienyl, C5H5)", "note": "Its own record lists doubts.", "rev-vdW-DF2": -1.09, "r²SCAN+rVV10": -1.29, "optB88-vdW": -1.07, "RPBE": -0.13}, {"member": "(EtCp)*, 3 in the cell, or 1.9 a nm² (EtCp is ethylcyclopentadienyl, C7H9)", "note": "Its own record lists doubts.", "rev-vdW-DF2": -1.28, "r²SCAN+rVV10": -1.44, "optB88-vdW": -1.25, "RPBE": -0.11}, {"member": "acac*, 4 in the cell, or 2.6 a nm² (acac is acetylacetonate, C5H7O2)", "note": "Its own record lists doubts.", "rev-vdW-DF2": 0.18, "r²SCAN+rVV10": -0.02, "optB88-vdW": 0.07, "RPBE": 1.31}, {"member": "Me-amd*, 5 in the cell, or 3.2 a nm² (Me-amd is N,N'-dimethylacetamidinate, C4H9N2)", "note": "Its own record lists doubts. ", "rev-vdW-DF2": 0.07, "r²SCAN+rVV10": -0.1, "optB88-vdW": 0.04, "RPBE": 1.82}, {"member": "CH2CHCH2*, 4 in the cell, or 3.4 a nm²", "note": "Its own record lists doubts. ", "rev-vdW-DF2": -0.24, "r²SCAN+rVV10": -0.4, "optB88-vdW": -0.19, "RPBE": 1.33}, {"member": "CO*, 4 in the cell, or 3.4 a nm²", "note": "Its own record lists doubts.", "rev-vdW-DF2": -1.19, "r²SCAN+rVV10": -1.43, "optB88-vdW": -1.08, "RPBE": -0.22}, {"member": "PF3*, 5 in the cell, or 4.3 a nm²", "note": "Its own record lists doubts.", "rev-vdW-DF2": -0.35, "r²SCAN+rVV10": -0.61, "optB88-vdW": -0.31, "RPBE": 1.13}, {"member": "Cl*, 10 in the cell, or 8.5 a nm²", "note": "Its own record lists doubts. ", "r²SCAN+rVV10": 3.11, "optB88-vdW": 3.31, "RPBE": 4.83}, {"member": "Si*, 16 in the cell, or 13.7 a nm²", "note": "Its own record lists doubts.", "rev-vdW-DF2": 0.25, "r²SCAN+rVV10": 0.38, "optB88-vdW": 0.23, "RPBE": 0.94}]}]}